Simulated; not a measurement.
{"formula": "Fe3Al", "space_group": "Fm-3m", "property": "the elastic constants, and the bulk, shear and Young's moduli", "method": {"name": "small strains, starting from the crystal as relaxed in PBE", "program": "our DFT code", "run_in": "PBE", "as_run": ["The constants hold only for small strains, and can differ under ones of about 2%.", "Our DFT code strained the relaxed crystal, in PBE."], "in_general": "The cell is strained slightly along each independent direction, its atoms are relaxed, and the elastic constants are read from the stresses, in the ground state's own method and magnetic order. The moduli are Hill's means for a dense polycrystal at 0 K. They say how a perfect crystal gives at first, and nothing of when it yields or breaks. Our DFT code, VASP or ABINIT gives the forces and stresses, and our own scripts fit the constants to them. Outside our DFT code they also relax the atoms, and they correct VASP's stress for its cutoff."}, "notes": ["Our DFT code strained the relaxed crystal, in PBE."], "caution": "Some of these results are doubtful; see the notes after them.", "values": {"bulk_modulus_in_GPa": 176, "shear_modulus_in_GPa": 75, "Young's_modulus_in_GPa": 196}, "structure": {"cell": {"a": 5.74}, "sites": [["Fe", "4a", 0, 0, 0], ["Fe", "8c", 0.25, 0.25, 0.25], ["Al", "4b", 0.5, 0.5, 0.5]], "relaxed_in": "PBE", "starting_structure": "a calculated one from the Materials Project"}, "notes_on_the_results": {"notes": ["Elastic constants in GPa (atoms relaxed under strains of about 1%): C₁₁ = 212, C₁₂ = 158, C₄₄ = 142.", "A polycrystal, by Hill's mean: bulk modulus 176 GPa, shear modulus 74.6 GPa, Young's modulus 196 GPa, Poisson's ratio 0.31. The crystal is so anisotropic that the mean is only a rough guide, since Reuss's and Voigt's bounds put the shear modulus between 53.1 and 96.0 GPa.", "The constants hold only for small strains, and can differ under ones of about 2%.", "A metal's strains are usually 2%, and under smaller ones its constants can depend more on the k-mesh.", "The run times, inputs and messages also cover cells under larger strains, which were set aside."]}, "run_times": {"this_calculation": ["Our DFT code, PBE relaxation in a fixed cell for the elastic constants, 5 runs (4 atoms, 18×18×18 k-mesh, spin-polarised): from 3 s (1 step) to 93 s (3 steps) on 16 vCPUs, summing to 3.5 min."]}}